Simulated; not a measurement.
{"formula": "PbSe", "space_group": "Fm-3m", "property": "point defect", "of": {"defect": "Li on Pb's site"}, "method": {"name": "r²SCAN+rVV10 supercell at one k-point, searched from several starting structures in PBEsol, corrected for its size, and set against HSE06's band edges", "program": "VASP 6.6.1, with our DFT code for the band edges and the permittivity, and pydefect 0.10.1 for the correction", "known_error": "Twenty-four acceptors' levels were 0.26 eV from measured ones on average, and mostly too deep; formation energies were 0.5 eV off for Schottky and Frenkel pairs, nearly all in halides, and a like calculation of neutral oxygen vacancies was 0.8 eV off."}, "notes": ["Charges from +1 to −1 were calculated, in a supercell of 54 atoms whose images lie 13.0 Å apart. There, at one mean-value k-point, away from Γ, VASP relaxed ten defect structures with PBEsol, and then, with r²SCAN+rVV10, the best at each charge that the defect held. A relaxation stops, often at its first step in the second functional, once it is predicted to gain under 4 meV more in the first or 8 meV in the second, and that gain is counted. One that runs out of steps may have up to 50 meV left. The size correction (after Kumagai and Oba) uses a static permittivity of over 200.", "Only the nearest neighbours are listed, so longer bonds may be left out.", "The remaining notes are on the crystal's structure and ground state.", "Without spin–orbit coupling, the gap in r²SCAN+rVV10 of a compound of Pb, Bi or Po can be far wider than the real one, as it is in PbTe and Bi₂Te₃.", "With spin–orbit coupling a gap in r²SCAN+rVV10 is usually too narrow, so it needn't be nearer the real one than the gap without."], "caution": "Some of these results are doubtful; see the notes after them.", "values": {"host_band_gap_eV": 0.72, "stable_charges": [0, -1], "transition_levels": [{"charges": "0/-1", "above_valence_band_eV": 0.0, "below_conduction_band_eV": 0.72, "kind": "shallow acceptor"}], "formation_energy_with_fermi_level_at_valence_band_top_eV": {"0": 0.17, "-1": 0.17}, "formation_energy_with_fermi_level_in_mid_gap_eV": -0.19, "growth_for_these_energies": {"favours_the_defect": "most", "chemical_potentials_from_elements_at_0_K_eV": {"Li": -2.13, "Pb": -1.34}, "in_equilibrium_with": ["elemental Se", "solid Li₂Se from the Materials Project"]}}, "structure": {"cell": {"a": 6.14}, "sites": [["Pb", "4a", 0, 0, 0], ["Se", "4b", 0.5, 0.5, 0.5]], "relaxed_in": "r²SCAN+rVV10", "starting_structure": "a calculated one from the Materials Project"}, "ground_state": {"method": "r²SCAN+rVV10", "program": "our DFT code", "energy_above_hull_meV_per_atom": 0, "magnetic_order": "none"}, "notes_on_the_results": {"notes": ["Aligned by the mean electrostatic potential, HSE06's valence-band top lies 0.11 eV below r²SCAN+rVV10's, and its conduction-band bottom 0.04 eV above r²SCAN+rVV10's, whose gap is 0.57 eV with the supercell's settings. Spin–orbit coupling is left out, and may narrow that gap by up to about 1 eV. Unless it is said below, a deep level stays put while those edges move, so its depth changes by that edge's shift.", "The level (0/−1) is shallow: no deeper state of its hole was found by a search that began in PBEsol, and a hydrogen-like model with a calculated band mass of 0.15 free-electron masses binds it by under 0.01 eV.", "At a charge of −1, it has 6 Se at 2.79 to 3.20 Å, where Pb had 6 Se at 3.07 Å.", "With the Fermi level at the valence-band top, the formation energy is 1.32 eV at a charge of +1. By these runs that charge is never stable, and in a larger cell the defect may not keep it.", "With the Fermi level less than 0.55 eV below the conduction-band bottom its energy is below zero, so it would form until it had pushed the Fermi level back.", "The remaining notes are on the crystal's structure and ground state.", "The crystal's relaxation began in space group Pnma with 8 atoms in the primitive cell, and ended within 0.03 Å of the higher symmetry of space group Fm-3m.", "An estimate puts this formula's other structure higher. It rests on a stored DFT result in our DFT code's r²SCAN+rVV10."]}, "run_times": {"this_property": ["Our DFT code, r²SCAN single point, 2 runs (2 atoms): 3 s (6×6×6 k-mesh) and 4 s (9×9×9 k-mesh) on 4 vCPUs (AMD EPYC).", "Our DFT code, r²SCAN single point with band energies, 3 runs (2 atoms, 7×7×7 k-mesh): from 3 s (bands at 73 k-points) to 4 s (bands at 4 k-points) on 4 vCPUs (AMD EPYC), summing to 10 s.", "Our DFT code, HSE06 single point (2 atoms, 6×6×6 k-mesh): 6 s on 16 vCPUs (AMD EPYC).", "Our DFT code, r²SCAN DFPT Γ-point phonons, permittivity and Born charges with their ground state (2 atoms, 9×9×9 k-mesh, further k-points of its own for the field's response): 20 s on 4 vCPUs (AMD EPYC).", "Our DFT code, r²SCAN DFPT Γ-point phonons with their ground state (2 atoms, 14×14×14 k-mesh): 7 s on 16 vCPUs (AMD EPYC).", "pydefect, finite-size charge corrections, 9 runs: 1 to 3 s each on 4 vCPUs (AMD EPYC), summing to 19 s.", "Its runs, timed or not, include those on the perfect crystal, and any on an element, but not those behind its hull of competing phases."]}}